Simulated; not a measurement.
{"formula": "Ti4Rh3Ir", "space_group": "P4/mmm", "property": "optical response and colour of a metal", "method": {"name": "r²SCAN", "program": "dft", "known_error": "In our tests on 21 metals, its reflectance near 633 nm missed the measured one by 4 percentage points in the median, but by 19 to 28 in copper, TiN and AuAl₂, and in an earlier test by 38 in VN."}, "notes": ["The spectrum is that of independent particles, without local fields or spin–orbit coupling. The free electrons' damping isn't calculated, but taken as 0.1 eV. The transitions between bands are smeared by 0.1 eV, and their lifetimes, which would smooth peaks and dips, are left out.", "A reflectance is a flat surface's at normal incidence, and the colour is that of its mirror reflection in daylight. They and ε are means over polarisations. The film is free-standing and has that mean ε, and the sunlight is AM1.5G. The sphere is far smaller than the wavelength, and a value for a range is a mean over photon energy. The dip is the lowest clear local minimum from 390 to 750 nm, and its place is only rough.", "The lowest plasmon is taken as the first energy at which ε₁ rises through zero with an ε₂ under 2, or under 5 if that zero is sharp. The strongest peak of energy loss can lie far higher. Over 8 eV ε₁ often grazes zero, so the plasmon can be many eV wide, and another zero could have counted. Its energy hasn't been tested against measurement."], "structure": {"cell": {"a": 2.939, "c": 13.658}, "sites": [["Ti", "2g", 0, 0, 0.1246], ["Ti", "2g", 0, 0, 0.3741], ["Rh", "1c", 0.5, 0.5, 0], ["Rh", "2h", 0.5, 0.5, 0.2479], ["Ir", "1d", 0.5, 0.5, 0.5]], "relaxed_in": "r²SCAN", "starting_structure": "a calculated one from the Alexandria database"}, "values": {"unscreened_plasma_energy_of_free_electrons_eV": 5.33, "least_unscreened_plasma_energy_over_polarisations_eV": 4.8, "polarisation_of_plasmon_and_onset": "along c", "lowest_plasmon_eV": 11.96, "interband_onset_eV": null, "reflectance_percent": {"450 nm": 51, "550 nm": 50, "633 nm": 53, "650 nm": 54}, "permittivity_at_633_nm": {"ε1": 2.7, "ε2": 23}, "dip_in_reflectance": {"wavelength_nm": 500, "reflectance_percent": 50}, "interband_ε2": {"0.5 eV": 20, "0.75 eV": 22, "1 eV": 23, "1.25 eV": 26, "1.5 eV": 27, "2 eV": 22, "3 eV": 22, "5 eV": 13}, "colour_CIELAB": {"L*": 76, "a*": 2, "b*": 0, "C*": 2}, "sunlight_absorbed_by_an_opaque_piece_percent": 42, "daylight_through_a_10_nm_film_percent": 21, "width_of_hyperbolic_range_eV": 0.0, "absorption_of_a_small_sphere_in_water_um2_per_um3": {"400 to 700 nm": 10, "700 to 1350 nm": 5.3}, "mean_interband_ε2_from_800_to_2500_nm": 24}, "ground_state": {"method": "r²SCAN", "program": "dft", "energy_above_hull_meV_per_atom": 27, "magnetic_order": "none"}, "notes_on_the_results": {"notes": ["The free electrons' plasma energy is 5.33 eV (4.8 across c and 6.3 along c). The plasmon is given for light polarised along c, where the crystal conducts best. That polarisation's ε₁ first rises through zero at 1.63 eV, but with an ε₂ of 15 that is too damped to count as a plasmon. The lowest zero that is sharp, or has little loss, is the plasmon at 11.96 eV.", "Up to 8 eV, the mean ε₂ of the transitions between bands has local peaks of 28 at 1.4 eV and 25 at 3.3 eV. For light polarised along c, the ε₂ of the transitions between bands is already over 1 at 0.3 eV, the lowest energy that is looked at, so no onset is given. A clear window, in which it stays under 1 just above the plasmon, is looked for only where the plasmon lies under 5 eV.", "At 633 nm, by axis, ε is 3.1 + 27i across c and 1.9 + 15i along c. Depending on the polarisation, it reflects 57% across c and 46% along c, a contrast of 10 points by the unrounded values.", "The absorption of a small sphere of it in water has no strong, clear peak between 0.5 and 5 eV, but rises to 37 μm² per μm³ by 5 eV. The sphere's plasmon needs ε₁ near −3.5 and a small ε₂.", "From 0.90 eV to 1.63 eV, ε₁ is negative for one polarisation and positive for another, and that is the widest of several such stretches. But to count as hyperbolic it has to be larger in size than ε₂ in both, and no such range is 0.05 eV wide. Within that stretch it comes nearest at 1.28 eV, where ε is 9.9 + 34i across c and −6.7 + 16i along c."]}, "run_times": {"this_property": ["r²SCAN single point with independent-particle optics (8 atoms, 484 k-points, 242-point k-mesh for the optics, 138 bands, k·p interpolation between the k-points): 2.1 min on 4 vCPUs (AMD EPYC)."]}}